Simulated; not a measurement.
{"formula": "FeTiTe2", "space_group": "Pmna", "property": "magnetic ground state among collinear orders", "method": {"name": "r²SCAN+rVV10", "program": "dft", "known_error": "On metals of V to Ni other than oxides and halides in our tests, it told rightly whether a magnet has a net moment or is an antiferromagnet in 82 of 96, made strong magnets' net moments 14% too large on average, and gave moments to 13 of 22 that have no magnetic order. Its competing phases and elements may have used any of our builds. Put on one zero, their energies agreed within 0.13 meV per atom in nine of ten, but about one magnetic run in fifty ended in another state."}, "notes": ["The moments are spins alone, and a site's is that within a sphere whose radius is about 0.4 of its atom's shortest bond.", "A label such as Te1 counts that element's sites, in the structure's order.", "The values with spin–orbit coupling rest on a further run, with no atom moved and the spins started along c. All the others leave it out.", "Plain r²SCAN's moments in the antiferromagnetic metals that we tested were about right where the measured ones are large, but 1 to 2 μB too high where those are about 2 μB or less. Plain r²SCAN also gives moments, small or large, to many metals that have no magnetic order.", "r²SCAN puts the magnetic metals Cr, Fe and Co too low in energy beside many of their compounds, so this crystal's energy above the hull may be too high."], "caution": "Some of these results are doubtful; see the notes after them.", "values": {"magnetic_order": "antiferromagnetic", "kind_of_order_is_decided_in_this_method": false, "net_moment_μB_per_formula_unit": 0.0, "site_moments_μB": {"Fe": [2.77, -2.77], "Ti": [0.84, -0.84], "Te1": [0.06, -0.06], "Te2": [0.07, -0.07]}, "with_spin_orbit": {"sizes_of_spin_moments_μB": {"Fe": 2.76, "Ti": 0.85}}, "without_it_on_the_same_k_points": {"sizes_of_spin_moments_μB": {"Fe": 2.76, "Ti": 0.85}}, "list_of_orders": [{"order": "the ground state's order (spins opposed in none of the Fe–Fe pairs at 2.43 Å, none at 4.38 Å, none at 5.16 Å and all at 5.75 Å)", "energy_meV_per_magnetic_atom": -2.5}, {"order": "parallel spins on Fe with Ti opposed", "energy_meV_per_magnetic_atom": 0}, {"order": "spins opposed in none of the Fe–Fe pairs at 2.43 Å, half at 4.38 Å, none at 5.16 Å and all at 5.75 Å", "energy_meV_per_magnetic_atom": 54}, {"order": "spins opposed in none of the Fe–Fe pairs at 2.43 Å, half at 4.38 Å, none at 5.16 Å and none at 5.75 Å", "energy_meV_per_magnetic_atom": 56}, {"order": "spins opposed in all of the Fe–Fe pairs at 2.43 Å, half at 4.38 Å, none at 5.16 Å and all at 5.75 Å (0.4 μB on Ti)", "energy_meV_per_magnetic_atom": 154}]}, "structure": {"cell": {"a": 8.177, "b": 7.254, "c": 6.506}, "sites": [["Fe", "4h", 0, 0.1238, 0.1255], ["Ti", "4e", 0.2854, 0, 0], ["Te", "4g", 0.25, 0.3147, 0.25], ["Te", "4h", 0, 0.2152, 0.7355]], "relaxed_in": "r²SCAN+rVV10", "starting_structure": "a calculated one from the Alexandria database"}, "ground_state": {"method": "r²SCAN+rVV10", "program": "dft", "energy_above_hull_meV_per_atom": 104}, "notes_on_the_results": {"notes": ["By their coarse meshes of k-points, the list's energies can be several meV off.", "The magnetic order is undecided, since the lowest states are too close to rank with confidence. One of them has a net moment of 2.0 μB per formula unit, and the values are for another. Spins are parallel out to 2.43 Å, and opposed in all of the Fe–Ti pairs at 2.63 Å and in all at 3.13 Å.", "This is the lowest state found from 19 collinear starts. The list's distances and energies, per Fe or Ti atom, are from rougher runs with fewer k-points, on the structure relaxed from parallel spins. With the two compared states relaxed and with the full k-points, this state lies 2.6 meV per Fe or Ti atom below the state whose large Fe spins are parallel. The list leaves out further states, from +60 up."]}}